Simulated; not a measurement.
{"formula": "BaSr8As6", "space_group": "R-3", "property": "lattice thermal conductivity", "of": {"temperature_K": 300}, "method": {"name": "harmonic phonons by finite displacements in r²SCAN+rVV10", "program": "Our DFT code for the forces and phonopy 4.13 for the interpolation, with our own scripts for the force constants and sums", "known_error": "In our tests of r²SCAN, 11 of 136 crystals with a measured structure had an imaginary mode, and in 7 crystals whose lowest mode was at 20i to 73i cm⁻¹, VASP's lay within 9 cm⁻¹ of it."}, "notes": ["Wavevectors q are in the reciprocal axes of the conventional cell."], "caution": "Some of these results are doubtful; see the notes after them.", "structure": {"cell": {"a": 9.054, "c": 20.984}, "sites": [["Ba", "3a", 0, 0, 0], ["Sr", "6c", 0, 0, 0.3328], ["Sr", "18f", 0.001, 0.3357, 0.774], ["As", "18f", 0.001, 0.3386, 0.9258]], "relaxed_in": "r²SCAN+rVV10", "starting_structure": "a calculated one from the Alexandria database"}, "values": {"conductivity_W_per_m_K": null}, "ground_state": {"method": "r²SCAN+rVV10", "program": "our DFT code", "energy_above_hull_meV_per_atom": 24, "magnetic_order": "none"}, "notes_on_the_results": {"notes": ["No conductivity was calculated, since the Boltzmann equation needs every phonon to be real.", "There are imaginary modes at 1 of the 5 wavevectors that were calculated. The lowest calculated mode is 11i cm⁻¹ at q = (1/4, 1/2, 1/2). It has 68% of its kinetic energy on Sr and 23% on As. Sr moves furthest. So the crystal would probably distort at 0 K, unless zero-point motion prevents it. Heat can make such a structure stable, which harmonic phonons can't show.", "The remaining notes are on the crystal's structure and ground state.", "At its size, the gap in r²SCAN+rVV10 is typically 20 to 40% too narrow, by our tests, and can be under half the real one."]}, "run_times": {"this_property": ["Our DFT code, r²SCAN+rVV10 single point (15 atoms, 4×4×4 k-mesh): 19 s on 4 vCPUs (AMD EPYC).", "Our DFT code, r²SCAN+rVV10 single point, 96 runs: from 14 s (15 atoms, 4×4×4 k-mesh) to 2.0 min (60 atoms, 18 k-points) on 16 vCPUs (AMD EPYC), summing to 77 min.", "Our DFT code, r²SCAN DFPT permittivity and Born charges with their ground state (15 atoms, 4×4×4 k-mesh, further k-points of its own for the field's response): 49 s on 16 vCPUs (AMD EPYC).", "phonopy, phonon spectrum and thermal properties from given force constants (15 atoms): 5 s on 4 vCPUs (Intel Xeon).", "phonopy, phonon density of states from given force constants (15 atoms): 2 s on 4 vCPUs (Intel Xeon).", "Together these used 21 vCPU-hours."]}}